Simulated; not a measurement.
{"formula": "C8H10N2O4", "space_group": "P-1", "property": "refractive index and optical absorption", "method": {"name": "r²SCAN+rVV10 by independent particles, moved to HSE06's gap, without excitons, local fields, phonons or spin–orbit coupling", "program": "dft", "known_error": "In our tests on three crystals of molecules or rare-gas atoms the refractive index was 6 to 9% too high, partly because their relaxed cells are denser than the measured ones."}, "notes": ["Local fields, which are strong in a molecule or a molecular ion, would lower the index most along its bonds, and can halve the birefringence, though they hardly changed a carbonate's.", "The onsets rest on HSE06's gap, which is too narrow in such crystals, and leave out excitons, which lower a real edge and so take back much of that error, or reverse it. In our two tests, that gap lay 0.3 and 0.4 eV above the measured edge of absorption.", "Coordinates of k are in the reciprocal axes of the conventional cell.", "The remaining notes are on the crystal's structure and ground state.", "In a crystal of molecules, the gap in r²SCAN+rVV10 was typically 35 to 45% narrower than by G₀W₀ in our tests."], "structure": {"cell": {"a": 3.639, "b": 10.482, "c": 10.792, "alpha": 84.45, "beta": 89.34, "gamma": 84.74}, "sites": [["C", "2i", 0.0591, 0.3472, 0.2634], ["C", "2i", 0.0691, 0.2136, 0.2748], ["C", "2i", 0.0771, 0.8482, 0.6192], ["C", "2i", 0.0974, 0.5866, 0.64], ["C", "2i", 0.2295, 0.4128, 0.15], ["C", "2i", 0.2304, 0.6565, 0.5363], ["C", "2i", 0.2878, 0.0999, 0.8754], ["C", "2i", 0.3694, 0.1718, 0.7513], ["H", "2i", 0.0348, 0.5981, 0.1881], ["H", "2i", 0.0807, 0.9519, 0.6086], ["H", "2i", 0.1172, 0.4826, 0.6441], ["H", "2i", 0.1487, 0.0153, 0.8572], ["H", "2i", 0.1901, 0.1591, 0.202], ["H", "2i", 0.2129, 0.2302, 0.9938], ["H", "2i", 0.3214, 0.5839, 0.0584], ["H", "2i", 0.3506, 0.6105, 0.4576], ["H", "2i", 0.3607, 0.8506, 0.4053], ["H", "2i", 0.4454, 0.9356, 0.0827], ["O", "2i", 0.0643, 0.1722, 0.9545], ["O", "2i", 0.2671, 0.285, 0.7216], ["O", "2i", 0.4102, 0.3459, 0.0768], ["O", "2i", 0.4324, 0.9022, 0.3207], ["N", "2i", 0.193, 0.5402, 0.1338], ["N", "2i", 0.2213, 0.7846, 0.526]], "relaxed_in": "r²SCAN+rVV10", "starting_structure": "a measured one from the Crystallography Open Database"}, "values": {"refractive_index_at_long_wavelengths": 1.71, "electronic_permittivity": 2.93, "refractive_index_at_589_nm": 1.74, "refractive_index_at_589_nm_by_polarisation": {"at 29° from a": 1.51, "at 35° from c": 1.83, "at 20° from b": 1.87}, "birefringence_at_long_wavelengths": 0.332, "birefringence_at_589_nm": 0.362, "abbe_number": 31, "onset_of_direct_absorption_at_1_per_μm_eV": 4.58, "onset_above_band_gap_eV": 0.21, "onset_of_direct_absorption_at_10_per_μm_eV": 4.88, "direct_absorption_at_589_nm_per_μm": 0, "efficiency_of_an_ideal_solar_cell_0.5_μm_thick_by_direct_absorption_percent": 0.0}, "ground_state": {"method": "r²SCAN+rVV10", "program": "dft", "energy_above_hull_meV_per_atom": 181, "magnetic_order": "none"}, "notes_on_the_results": {"notes": ["Every transition is moved up by 1.12 eV, which makes the least direct gap 4.44 eV, as in HSE06. The band gap in HSE06 is 4.37 eV, and without phonons nothing is absorbed between the two.", "The transition across r²SCAN+rVV10's least direct gap, at the zone-boundary point k = (0.5, 0, 0), is forbidden or nearly so: its Kane energy 2|p|²/m is under 0.01 eV. The first transition at that point whose mean Kane energy is 1 eV or more lies 1.55 eV higher.", "Some polarisation reaches 1 per μm at 4.48 eV, and at 4.90 eV all of them do, a spread of 0.42 eV. The first polarisation lies at 34° from b and the last at 32° from a, 90° apart. In between, the strongest absorption falls back to 1.0 per μm, at 4.76 eV.", "Up to 11 eV, the mean ε₂, smoothed by 0.1 eV, has peaks of 1.4 at 5.1 eV, 5.5 at 6.2 eV, 2.2 at 7.3 eV and 2.2 at 8.4 eV.", "The remaining notes are on the crystal's structure and ground state.", "Another structure of this formula, in space group Pbca, made of separate C₄H₅O₂N molecules, lies 42 meV per atom below the crystal."]}, "run_times": {"this_property": ["HSE06 single point with band energies (48 atoms, 20 k-points, bands at 8 k-points): 22 s on 16 vCPUs (AMD EPYC).", "r²SCAN+rVV10 single point with independent-particle optics (48 atoms, 48 k-points, 182 bands, k·p interpolation between the k-points): 37 s on 16 vCPUs (AMD EPYC).", "r²SCAN+rVV10 single point with independent-particle optics (48 atoms, 48 k-points, 1 k-point for the optics, 65 empty bands): 27 s on 16 vCPUs (Intel Xeon).", "Together these used 23 vCPU-minutes."]}}